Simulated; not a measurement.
{"formula": "Ge7F16", "space_group": "Cc", "property": "spin–orbit splittings at the band edges", "method": {"name": "r²SCAN with spin–orbit coupling", "program": "dft", "known_error": "In our tests on 11 semiconductors with no atom heavier than tellurium, r²SCAN's split-off energies were typically 5% under the measured ones (in Carrier and Wei, arXiv:cond-mat/0403409), while its gaps are usually too narrow, and its spin splittings have had only one test against measurement (Sakano et al., arXiv:1205.3005)."}, "notes": ["The bands, and so the gap, were made self-consistent with spin–orbit coupling, with no atom moved.", "Coordinates of k are in the reciprocal axes of the conventional cell.", "The remaining notes are on the crystal's structure and ground state.", "The gap of a halide in r²SCAN+rVV10 is typically 25 to 35% too narrow, by our tests."], "structure": {"cell": {"a": 17.753, "b": 7.405, "c": 10.041, "beta": 89.93}, "sites": [["Ge", "4a", 0, 0.0583, 0], ["Ge", "4a", 0.0712, 0.4144, 0.6649], ["Ge", "4a", 0.1373, 0.1462, 0.2889], ["Ge", "4a", 0.2181, 0.3239, 0.95], ["Ge", "4a", 0.282, 0.1679, 0.5973], ["Ge", "4a", 0.3529, 0.3911, 0.2349], ["Ge", "4a", 0.4257, 0.0692, 0.8897], ["F", "4a", 0.0624, 0.1428, 0.4365], ["F", "4a", 0.069, 0.3287, 0.2165], ["F", "4a", 0.0784, 0.0234, 0.7126], ["F", "4a", 0.138, 0.4568, 0.9039], ["F", "4a", 0.1598, 0.143, 0.0077], ["F", "4a", 0.2186, 0.4269, 0.1117], ["F", "4a", 0.2189, 0.2257, 0.7831], ["F", "4a", 0.2802, 0.4941, 0.3898], ["F", "4a", 0.3004, 0.1954, 0.9901], ["F", "4a", 0.338, 0.023, 0.7026], ["F", "4a", 0.3481, 0.3659, 0.6574], ["F", "4a", 0.3734, 0.136, 0.4486], ["F", "4a", 0.4312, 0.4956, 0.3457], ["F", "4a", 0.4464, 0.3779, 0.0875], ["F", "4a", 0.4896, 0.1147, 0.292], ["F", "4a", 0.4931, 0.0079, 0.0452]], "relaxed_in": "r²SCAN+rVV10", "starting_structure": "a calculated one from the Materials Project"}, "values": {"r²SCAN_gap_without_the_coupling_eV": 4.99, "r²SCAN_gap_with_the_coupling_eV": 4.98, "valence_top_at": "zone-boundary point k = (1, 0, 0)", "conduction_bottom_at": "near k = (0.88, 0.37, −0.04)", "valence_spin_splitting_meV": 0, "valence_spin_splitting_coefficient_α_eV_Å": "under 0.05", "conduction_spin_splitting_meV": 6}, "ground_state": {"method": "r²SCAN+rVV10", "program": "dft", "energy_above_hull_meV_per_atom": 9, "magnetic_order": "none"}, "notes_on_the_results": {"notes": ["Without the coupling, neither edge is a threefold level that lies clear of the other bands, so no split-off energy is given.", "Spins at the valence edge: the band's two branches lie within 1 meV of each other. Near the zone-boundary point k = (1, 0, 0) they have no splitting that is linear in k, or one with a coefficient under 0.05 eV Å. The fit gives about 0.007, which is too small to be resolved here.", "Spins at the conduction edge: the band's two branches lie 6.4 meV apart. The edge lies 0.172 Å⁻¹ from the zone-boundary point k = (0.5, 0.5, 0), where time reversal makes them meet, and 38 meV lower than the band there. That is more than the splitting, so the edge has been moved by something else, and no linear coefficient describes it. Close to that point the band's branches part by 2αk, with α of 0.09 eV Å roughly along [0 1 0] and next to nothing across it, which doesn't count as the edge's."]}, "run_times": {"this_property": ["r²SCAN single point, 2 runs (46 atoms): 14 s (18 k-points) and 34 s (60 k-points) on 16 vCPUs (AMD EPYC).", "r²SCAN single point with band energies, 2 runs (46 atoms, 18 k-points): 25 s (bands at 16 k-points) and 44 s (bands at 49 k-points) on 16 vCPUs (AMD EPYC).", "r²SCAN+SOC single point with band energies (46 atoms, 18 k-points, with a search for the band edges over many further k-points): 5.0 min on 16 vCPUs (AMD EPYC).", "Together these used 1.9 vCPU-hours."]}}